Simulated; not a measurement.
{"formula": "RbV3O6(SeO3)2", "space_group": "P6_3", "property": "electric field gradients and quadrupole couplings", "method": {"name": "r²SCAN", "program": "dft", "known_error": "In our tests on 74 crystals, 83 quadrupole couplings of various elements lay typically 10% from the measured ones, and within 25% four times in five, though small ones can be far off."}, "notes": ["The gradients are for atoms at rest. Vzz is the tensor's principal value of largest size. A coupling is the size of eQVzz/h, for the isotope's tabulated quadrupole moment Q (Stone, IAEA, INDC(NDS)-0833, 2021). A site's number counts its element's sites in the structure's order.", "The remaining notes are on the crystal's structure and ground state.", "In a chromate or an alkali metal's vanadate, the gap in r²SCAN can be too wide, as four were by 15 to 23% in our tests."], "structure": {"cell": {"a": 7.095, "c": 11.555}, "sites": [["Rb", "2b", "1/3", "2/3", 0.0123], ["V", "6c", 0.122, 0.3334, 0.6868], ["Se", "2a", 0, 0, 0.4075], ["Se", "2b", "1/3", "2/3", 0.4622], ["O", "6c", 0.0811, 0.5386, 0.7129], ["O", "6c", 0.1183, 0.8668, 0.8434], ["O", "6c", 0.1228, 0.8705, 0.1547], ["O", "6c", 0.199, 0.7832, 0.525]], "relaxed_in": "r²SCAN", "starting_structure": "a measured one from the Crystallography Open Database"}, "values": {"sites": {"Rb": {"Vzz_1e21_V_per_m2": 0.105, "asymmetry": 0.0, "isotope": "87Rb", "quadrupole_coupling_size_MHz": 0.338, "highest_NQR_line_MHz": 0.169}, "V": {"Vzz_1e21_V_per_m2": -6.25, "asymmetry": 0.65, "Vzz_axis": "at 37° to its shortest bond (to O)", "isotope": "51V", "quadrupole_coupling_size_MHz": 7.85, "highest_NQR_line_MHz": 1.61}, "Se1": {"Vzz_1e21_V_per_m2": -38.5, "asymmetry": 0.0}, "Se2": {"Vzz_1e21_V_per_m2": -38.0, "asymmetry": 0.0}, "O1": {"Vzz_1e21_V_per_m2": -4.22, "asymmetry": 0.6, "isotope": "17O", "quadrupole_coupling_size_MHz": 2.61, "highest_NQR_line_MHz": 0.738}, "O2": {"Vzz_1e21_V_per_m2": 13.8, "asymmetry": 0.27, "isotope": "17O", "quadrupole_coupling_size_MHz": 8.56, "highest_NQR_line_MHz": 2.53}, "O3": {"Vzz_1e21_V_per_m2": -4.38, "asymmetry": 0.69, "isotope": "17O", "quadrupole_coupling_size_MHz": 2.71, "highest_NQR_line_MHz": 0.755}, "O4": {"Vzz_1e21_V_per_m2": 13.8, "asymmetry": 0.21, "isotope": "17O", "quadrupole_coupling_size_MHz": 8.57, "highest_NQR_line_MHz": 2.55}}}, "ground_state": {"method": "r²SCAN", "program": "dft", "energy_above_hull_meV_per_atom": 0, "magnetic_order": "none"}, "notes_on_the_results": {"notes": ["By Löwdin's projections, V's d orbitals hold 3.22 electrons, and dxy + dx²−y² − (dxz + dyz)/2 − dz² is −0.19, with z along the axis of Vzz. These counts move charge from anions to cations, so they compare only between sites with like neighbours, and to about 0.03 electron. A positive imbalance makes Vzz more positive, but uneven p orbitals, which aren't counted, often outweigh it."]}, "run_times": {"this_property": ["r²SCAN single point with electric field gradients (36 atoms, 108 k-points): 21 s on 16 vCPUs (AMD EPYC).", "r²SCAN single point (36 atoms, 108 k-points): 30 s on 16 vCPUs (AMD EPYC).", "Together these used 14 vCPU-minutes."]}}